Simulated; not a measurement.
{"formula": "Ti5Se4", "space_group": "I4/m", "property": "Bader charges", "method": {"name": "r²SCAN, with Bader's analysis of the density", "program": "our DFT code", "known_error": "In our tests on over 100 crystals, our DFT code's and VASP's mean charges of an element differed by 0.01 e in the median, and by about 0.3 e at most, in perchlorates, where our DFT code's match a calculation with all the electrons."}, "notes": ["Sites are numbered by element in the order of the structure's list, and are given only where an element's atoms differ by 0.05 e or more.", "A Bader charge is not an oxidation state: in a salt it's usually smaller, and in an alloy it also counts how the atoms share the space.", "Our own script averages the atoms' charges, and gives any maximum of the density on a bond between two like atoms of a non-metal or metalloid to those atoms.", "Electrons between the atoms, as in an electride, count as an atom's unless the density has a maximum there."], "caution": "The crystal's structure or ground state is in some doubt; see the notes after the results.", "structure": {"cell": {"a": 9.728, "c": 3.509}, "sites": [["Ti", "2a", 0, 0, 0], ["Ti", "8h", 0.3064, 0.3759, 0], ["Se", "8h", 0.0605, 0.2703, 0]], "relaxed_in": "r²SCAN", "starting_structure": "a calculated one from the Materials Project"}, "values": {"mean_charges_e": {"Ti": 1.08, "Se": -1.35}, "charges_of_unlike_sites_e": {"Ti1": 0.81, "Ti2": 1.14}, "mean_basin_volumes_Å3": {"Ti": 11.8, "Se": 26.7}}, "ground_state": {"method": "r²SCAN", "program": "our DFT code", "energy_above_hull_meV_per_atom": 0, "magnetic_order": "antiferromagnetic", "kind_of_order_is_decided_in_this_method": false}, "notes_on_the_results": {"notes": ["The remaining notes are on the crystal's structure and ground state.", "The magnetic order is undecided, since the lowest states are too close to rank with confidence. Only some starts reach its moments, and DFT often gives such a metal moments that the real one lacks, so this one's may not be real.", "In its magnetic order, a distortion strains the crystal by up to 1.3% and shifts atoms by up to 0.05 Å, which is averaged out in the structure that is given."]}, "run_times": {"this_property": ["Our DFT code, r²SCAN single point with Bader charges (18 atoms, 324 k-points, spin-polarised): 2.9 min on 16 vCPUs (Intel Xeon)."]}}